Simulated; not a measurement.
{"formula": "Ba2NdInS5", "space_group": "Cmc2_1", "property": "effective masses", "method": {"name": "r²SCAN+rVV10 without spin–orbit coupling or phonons, as the bare bands' conductivity masses, averaged over each edge's carriers at 300 K", "program": "Our DFT code and BoltzTraP2 26.3.1", "known_error": "We have no test with 4f electrons in the core, and in our tests against HSE06 with spin–orbit coupling, r²SCAN's mean masses were 8% off for the electrons of 12 semiconductors and 13% off for the holes of nine, which were mostly too light."}, "notes": ["A carrier's mass is the harmonic mean over directions.", "The distance to the next band is the least at one k-point, among the states within 0.1 eV of the edge.", "Spin–orbit coupling on its heavy atoms can change the masses markedly.", "Real 4f levels, which are left out, can lie within the gap, and then take the place of a band edge.", "The remaining notes are on the crystal's structure and ground state.", "Nd is calculated as trivalent, with its 4f electrons held in the core, so their moment and levels are left out. Its PAW file is pslibrary's, regenerated with an added f projector that was set by agreement with VASP.", "The gap in r²SCAN+rVV10 is typically 20 to 30% too narrow, by our tests."], "structure": {"cell": {"a": 4.185, "b": 18.144, "c": 12.894}, "sites": [["Ba", "4a", 0, 0.1132, 0], ["Ba", "4a", 0, 0.1319, 0.3705], ["Nd", "4a", 0, 0.2127, 0.6659], ["In", "4a", 0, 0.4537, 0.2418], ["S", "4a", 0, 0.0476, 0.6348], ["S", "4a", 0, 0.2887, 0.0216], ["S", "4a", 0, 0.3188, 0.3139], ["S", "4a", 0, 0.3623, 0.6828], ["S", "4a", 0, 0.4939, 0.9134]], "relaxed_in": "r²SCAN+rVV10", "starting_structure": "a calculated one from the Alexandria database"}, "values": {"electron_mass_mₑ": 0.34, "electron_masses_by_direction_mₑ": {"along a": 0.21, "along c": 0.39, "along b": 0.66}, "electron_density_of_states_mass_mₑ": 0.36, "effective_density_of_conduction_states_at_300_K_per_cm3": 5.3e+18, "conduction_bottom_at": "Γ", "distance_to_the_next_conduction_band_eV": 0.32, "hole_mass_mₑ": 1.2, "hole_masses_by_direction_mₑ": {"along b": 0.52, "along a": 3.1, "along c": 3.5}, "hole_density_of_states_mass_mₑ": 1.5, "effective_density_of_valence_states_at_300_K_per_cm3": 4.7e+19, "valence_top_at": "Γ", "distance_to_the_next_valence_band_eV": 0.0}, "ground_state": {"method": "r²SCAN+rVV10", "program": "our DFT code", "energy_above_hull_meV_per_atom": 11, "magnetic_order_without_4f_moments": "none"}, "run_times": {"this_property": ["Our DFT code, r²SCAN+rVV10 single point with band energies, 6 runs (18 atoms, 20 k-points): from 14 s (bands at 28 k-points) to 1.7 min (bands at 320 k-points) on 16 vCPUs, summing to 4.6 min.", "BoltzTraP2, band interpolation and Boltzmann transport (18 atoms, 8 bands, 359 irreducible k-points): 16 s on 4 vCPUs (AMD EPYC).", "Together these used 75 vCPU-minutes."]}}